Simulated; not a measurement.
{"film": "amorphous In–Ga–Zn oxide (In:Ga:Zn = 1:3:2)", "defect": "none", "method": "Plane-wave PAW DFT in VASP 6.6.1, with the potentials In_d, Ga_d_GW, Zn, O and H, at 450 eV, in a periodic amorphous cell of about 72 metal atoms, made self-consistent at the one k-point (¼, ¼, ¼). Each run begins with a rough one in PBEsol, which in a charged cell gives a BRMIX warning, as it starts from neutral atoms. Every run is a single point at a structure that r²SCAN relaxed in our DFT code, in a cell that a learned potential had quenched. r²SCAN and LAK are meta-GGAs, and HSE06 is a screened hybrid. A quadrupole coupling, as NMR sees it, is C_Q = eQV_zz/h, where V_zz is the largest principal value in size of the electric field gradient at the nucleus, with the atoms at rest and no spin. η is that tensor's asymmetry, from 0 to 1, and near 1 the sign of C_Q means little. Q is 2.85783 for ²H, −25.58 for ¹⁷O, 772 for ¹¹⁵In, 107 for ⁷¹Ga and 122 for ⁶⁷Zn, in mb (Pyykkö, Mol. Phys. 116, 1328, 2018), the last good to 8%. The cores are frozen, so their polarisation is left out. Semicore r²SCAN frees the s and p shells under the metals' d shells, with their _sv_GW potentials at 520 eV. In, Ga and Zn count as bonded to O within 2.65, 2.35 and 2.5 Å, and to H within 2.45, 2.2 and 2.25, and H to O within 1.3.", "film's_making": "The film is modelled by 8 cubic, periodic and stoichiometric cells of 168 atoms, with no surface and no hydrogen of their own. A learned potential cooled each from a melt, at 10 K/ps from 1,900 to 700 K, at no pressure. r²SCAN relaxed the cells to zero pressure, though a cube keeps a shear stress of about 1 GPa, and aged them: it put a vacancy (neutral, and +2) or a proton at each O, or a hydride beside each metal atom, relaxed, undid that and relaxed again, and kept any form that was over 0.04 eV lower with no O–O or metal–metal bond. A wider search can still find lower ones. A sputtered or ALD film isn't made so, and its structure may differ.", "known_errors": "Against PySCF's r²SCAN with all electrons in 11 small molecules, the gradients at In, Ga and Zn were on average 10 to 12% too small with the usual potentials, and 2 to 4% with semicore ones, which free the next s and p shells. With either they were about 4% too small at O, and 3% too large at H. In four cells of amorphous InGaZnO₄, semicore potentials raised In's by 10%, Ga's by 9% and Zn's by 4%. No value here is corrected for that. In five defects' cells with the usual potentials, a cutoff of 600 eV or four k-points moved an element's in r²SCAN by under 1% on average. No larger cell was tried, and no second code has repeated a film.", "lab_check": "Against seven measured couplings of Zn, Ga and O in crystalline oxides and hydroxides, r²SCAN's median miss was 20%, which misses our bar of 15%, LAK's 20% and HSE06's 18%. r²SCAN's were 20 to 26% too small at three Ga, 43% at the one Zn, and up to 17% too large at three O. With semicore potentials, which we tried afterwards, its median miss was 18%. We found none at In or H, or in a film.", "series": "Quadrupole couplings: perfect cells of amorphous In–Ga–Zn oxide (In:Ga:Zn = 1:3:2)", "cell": {"name": "cell 4", "atoms": "In12 Ga36 Zn24 O96", "side_Å": 12.92, "film's_density_g/cm³": 5.48}, "¹¹⁵In": {"columns": "the atom (and its neighbours), its shortest and longest bonds in Å, C_Q in MHz in r²SCAN, LAK, HSE06 and semicore r²SCAN, and η in r²SCAN", "rows": ["0 (6 O) 2.09 2.26 -140 -139 -148 -143 0.52", "1 (6 O) 2.06 2.43 -271 -271 -288 -297 0.48", "2 (6 O) 2.13 2.24 144 142 152 148 0.90", "3 (5 O) 2.06 2.36 -276 -274 -294 -302 0.56", "4 (5 O) 2.04 2.54 -214 -212 -226 -237 0.81", "5 (5 O) 2.05 2.35 186 186 196 185 0.71", "6 (5 O) 2.08 2.16 154 153 162 179 0.65", "7 (5 O) 2.06 2.31 -180 -177 -190 188 0.92", "8 (5 O) 2.09 2.18 -231 -227 -244 -248 0.35", "9 (6 O) 2.08 2.28 -221 -218 -233 -241 0.61", "10 (5 O) 2.04 2.27 -154 -152 -161 -162 0.55", "11 (6 O) 2.11 2.37 -240 -236 -254 -263 0.75"], "mean_size_of_C_Q_MHz": {"all": {"r²SCAN": 201, "LAK": 199, "HSE06": 212, "semicore r²SCAN": 216}, "the 7 with 5 O": {"r²SCAN": 199, "LAK": 197, "HSE06": 210, "semicore r²SCAN": 214}, "the 5 with 6 O": {"r²SCAN": 203, "LAK": 201, "HSE06": 215, "semicore r²SCAN": 218}}}, "⁷¹Ga": {"columns": "the atom (and its neighbours), its shortest and longest bonds in Å, C_Q in MHz in r²SCAN, LAK, HSE06 and semicore r²SCAN, and η in r²SCAN", "rows": ["12 (4 O) 1.82 1.86 13.5 13.4 14.0 14.6 0.48", "13 (4 O) 1.83 1.87 -12.6 -12.6 -13.0 -14.0 0.34", "14 (4 O) 1.80 1.86 -12.9 -13.0 -13.5 -14.4 0.44", "15 (4 O) 1.80 1.87 -10.8 -10.8 -11.1 -12.1 0.79", "16 (4 O) 1.81 1.87 19.4 19.3 20.1 20.6 0.41", "17 (4 O) 1.80 1.89 -20.1 -20.0 -20.7 -22.1 0.77", "18 (5 O) 1.82 2.21 25.9 26.4 26.8 27.4 0.43", "19 (4 O) 1.82 1.86 8.4 8.3 8.6 9.1 0.39", "20 (4 O) 1.83 1.92 21.8 21.7 22.4 23.6 0.49", "21 (4 O) 1.85 1.90 -9.1 -9.0 -9.4 -10.1 0.50", "22 (5 O) 1.85 2.10 -16.9 -17.1 -17.5 -18.5 0.35", "23 (4 O) 1.81 1.94 26.8 26.9 27.8 29.5 0.45", "24 (4 O) 1.80 1.86 19.9 19.8 20.4 21.5 0.58", "25 (4 O) 1.81 1.89 19.3 19.2 19.8 20.9 0.80", "26 (4 O) 1.80 1.88 -11.4 -11.4 -11.9 -12.3 0.39", "27 (4 O) 1.84 1.86 7.1 7.2 7.4 7.7 0.87", "28 (5 O) 1.87 2.09 -12.9 -13.0 -13.3 -14.0 0.37", "29 (4 O) 1.80 1.88 16.6 16.5 17.1 18.4 0.69", "30 (4 O) 1.81 1.87 -11.1 -11.0 -11.5 -12.2 0.76", "31 (5 O) 1.83 2.34 22.4 22.7 23.1 23.9 0.33", "32 (4 O) 1.80 2.01 29.3 29.4 30.4 32.1 0.78", "33 (4 O) 1.80 1.89 -18.2 -18.2 -19.2 -20.0 0.63", "34 (4 O) 1.80 1.89 -11.9 -12.1 -12.8 -13.7 0.86", "35 (4 O) 1.85 1.97 -20.0 -19.9 -20.7 -22.3 0.87", "36 (4 O) 1.83 1.89 13.8 13.9 14.4 15.7 0.20", "37 (4 O) 1.81 1.86 16.2 16.1 16.7 17.6 0.35", "38 (4 O) 1.81 1.91 -15.0 -15.0 -15.5 -16.4 0.98", "39 (4 O) 1.80 1.89 -14.0 -13.9 -14.6 -15.1 0.63", "40 (4 O) 1.83 1.91 -9.2 -9.3 -9.8 -10.2 0.82", "41 (5 O) 1.84 2.16 22.4 22.6 23.1 23.9 0.46", "42 (4 O) 1.82 1.85 -11.7 -11.7 -12.3 -12.8 0.80", "43 (4 O) 1.82 1.93 20.0 19.9 20.8 21.7 0.40", "44 (4 O) 1.81 1.89 13.8 13.8 14.4 15.0 0.97", "45 (4 O) 1.84 1.88 -17.1 -17.0 -17.8 -18.9 0.07", "46 (5 O) 1.85 2.07 -15.7 -15.9 -16.2 -16.8 0.17", "47 (4 O) 1.81 1.93 16.6 16.7 17.2 18.2 0.94"], "mean_size_of_C_Q_MHz": {"all": {"r²SCAN": 16.2, "LAK": 16.2, "HSE06": 16.8, "semicore r²SCAN": 17.7}, "the 30 with 4 O": {"r²SCAN": 15.6, "LAK": 15.6, "HSE06": 16.2, "semicore r²SCAN": 17.1}, "the 6 with 5 O": {"r²SCAN": 19.4, "LAK": 19.6, "HSE06": 20.0, "semicore r²SCAN": 20.8}}}, "⁶⁷Zn": {"columns": "the atom (and its neighbours), its shortest and longest bonds in Å, C_Q in MHz in r²SCAN, LAK, HSE06 and semicore r²SCAN, and η in r²SCAN", "rows": ["48 (4 O) 1.91 2.11 23.4 23.7 23.6 24.8 0.62", "49 (4 O) 1.94 2.02 -14.1 -14.3 -14.6 -14.5 0.91", "50 (5 O) 2.01 2.25 20.2 20.7 -20.5 20.7 0.98", "51 (4 O) 1.92 2.18 34.5 35.1 35.0 35.5 0.76", "52 (4 O) 1.92 2.01 14.8 15.1 15.3 15.3 0.17", "53 (4 O) 1.89 2.02 -23.8 -23.9 -24.7 -23.6 0.38", "54 (4 O) 1.89 2.09 22.6 23.1 23.0 23.7 0.53", "55 (4 O) 1.88 2.05 -20.9 -21.2 -21.7 -20.9 0.85", "56 (4 O) 1.88 2.04 -23.7 -23.8 -24.5 -23.6 0.28", "57 (4 O) 1.94 2.05 7.4 7.5 7.7 7.8 0.96", "58 (5 O) 1.88 2.13 -16.5 -16.6 -17.3 -17.3 0.55", "59 (5 O) 1.95 2.32 21.9 22.4 22.2 22.9 0.69", "60 (4 O) 1.91 2.02 -21.7 -22.0 -22.7 -21.5 0.21", "61 (4 O) 1.94 2.10 16.7 17.0 17.1 17.4 0.47", "62 (4 O) 1.97 2.11 14.8 15.0 15.2 15.9 0.93", "63 (4 O) 1.96 2.03 18.0 18.2 18.1 18.6 0.53", "64 (4 O) 1.89 2.14 -32.3 -32.9 -33.5 -32.8 0.50", "65 (4 O) 1.91 2.06 21.9 22.4 22.2 22.5 0.78", "66 (5 O) 2.00 2.12 -15.3 -15.8 -15.6 -15.5 0.26", "67 (4 O) 1.92 2.06 10.9 11.0 11.3 11.4 0.28", "68 (4 O) 1.87 2.10 24.4 24.9 25.1 24.6 0.69", "69 (4 O) 1.94 2.01 -12.3 -12.4 -12.7 -13.1 0.55", "70 (4 O) 1.90 2.07 18.6 19.1 19.0 18.3 0.54", "71 (4 O) 1.85 2.04 -29.1 -29.1 -30.6 28.8 0.95"], "mean_size_of_C_Q_MHz": {"all": {"r²SCAN": 20.0, "LAK": 20.3, "HSE06": 20.6, "semicore r²SCAN": 20.5}, "the 20 with 4 O": {"r²SCAN": 20.3, "LAK": 20.6, "HSE06": 20.9, "semicore r²SCAN": 20.7}, "the 4 with 5 O": {"r²SCAN": 18.4, "LAK": 18.9, "HSE06": 18.9, "semicore r²SCAN": 19.1}}}, "¹⁷O": {"columns": "the atom (and its neighbours), its shortest and longest bonds in Å, C_Q in MHz in r²SCAN, LAK, HSE06 and semicore r²SCAN, and η in r²SCAN", "rows": ["72 (InGaZn2) 1.87 2.54 -3.99 -3.70 -4.17 -4.01 0.41", "73 (InZn3) 2.02 2.10 -1.94 -1.82 -2.04 -1.94 0.69", "74 (Ga3Zn) 1.88 2.13 3.56 3.42 3.66 3.58 0.36", "75 (Ga2Zn) 1.80 2.18 3.49 3.26 3.65 3.50 0.35", "76 (GaZn3) 1.89 2.07 -2.03 -1.92 -2.07 -2.05 0.69", "77 (GaZn2) 1.86 1.91 4.42 4.01 4.64 4.42 0.25", "78 (Ga2Zn) 1.83 2.01 3.61 3.35 3.75 3.62 0.55", "79 (InGa2) 1.82 2.14 3.96 -3.71 4.18 3.96 0.97", "80 (GaZn3) 1.85 2.25 -1.75 -1.65 -1.84 -1.76 0.88", "81 (Ga2Zn) 1.86 1.98 6.31 5.89 6.50 6.32 0.60", "82 (Ga3) 1.86 1.93 5.89 5.50 6.07 5.91 0.37", "83 (InGaZn) 1.80 2.11 5.10 4.81 5.28 5.10 0.30", "84 (InGaZn2) 1.87 2.21 2.57 2.40 2.73 2.57 0.78", "85 (InGa2) 1.86 2.22 5.68 5.34 5.88 5.69 0.66", "86 (In2Ga) 1.84 2.19 5.01 4.65 5.28 5.02 0.43", "87 (Ga3) 1.86 1.89 6.22 5.83 6.43 6.24 0.13", "88 (Ga2Zn2) 1.84 2.16 -2.87 -2.72 -3.01 -2.89 0.97", "89 (InGaZn) 1.86 2.12 5.84 5.44 6.01 5.84 0.91", "90 (InGaZn) 1.84 2.09 4.96 4.67 5.14 4.94 0.29", "91 (Ga2Zn) 1.82 1.99 5.26 4.81 5.49 5.26 0.21", "92 (Ga2Zn) 1.84 1.98 5.98 5.57 6.16 5.99 0.51", "93 (In2GaZn) 1.89 2.30 -2.34 -2.28 -2.46 -2.33 0.98", "94 (Ga2Zn) 1.83 1.99 5.26 4.82 5.49 5.27 0.47", "95 (InGaZn) 1.83 2.08 4.35 4.03 4.57 4.35 0.82", "96 (Ga2Zn) 1.83 1.99 2.96 2.73 3.12 2.97 0.85", "97 (InGa2Zn) 1.94 2.28 -2.24 -2.15 -2.26 -2.24 0.80", "98 (Ga2Zn) 1.82 1.98 4.69 4.36 4.86 4.70 0.45", "99 (GaZn2) 1.80 2.00 5.22 4.83 5.36 5.23 0.79", "100 (InZn3) 1.97 2.09 -2.39 -2.21 -2.54 -2.38 0.52", "101 (InGa2) 1.83 2.35 5.16 4.73 5.39 5.19 0.74", "102 (In2Zn) 1.92 2.06 6.19 5.77 6.40 6.18 0.41", "103 (Ga2Zn) 1.85 1.88 5.97 5.53 6.16 5.98 0.62", "104 (Ga2Zn) 1.84 2.00 5.86 5.46 6.05 5.87 0.41", "105 (InGaZn) 1.85 2.08 5.12 4.65 5.37 5.14 0.43", "106 (In2Ga) 1.87 2.22 5.66 5.28 5.93 5.66 0.78", "107 (Ga2Zn) 1.81 2.02 5.56 5.05 5.80 5.57 0.10", "108 (Ga3) 1.88 1.96 4.59 4.36 4.73 4.59 0.62", "109 (GaZn2) 1.82 2.07 -2.80 -2.71 -2.90 -2.80 0.83", "110 (InGa2) 1.84 2.16 5.43 5.08 5.61 5.44 0.18", "111 (Ga2Zn) 1.83 2.06 5.35 4.97 5.59 5.37 0.53", "112 (InGa2Zn) 1.89 2.39 -1.82 -1.72 -1.91 -1.84 0.83", "113 (Ga2Zn) 1.85 2.06 -4.42 -4.20 -4.57 -4.45 0.63", "114 (In2Ga) 1.80 2.24 5.37 5.00 5.57 5.38 0.30", "115 (Ga2Zn) 1.84 2.05 6.44 5.96 6.64 6.45 0.23", "116 (Ga2Zn2) 1.86 2.11 -2.10 -1.97 -2.23 -2.11 0.36", "117 (In2Ga) 1.80 2.09 4.39 4.05 4.61 4.39 0.23", "118 (GaZn3) 1.84 2.10 -1.72 -1.61 -1.86 -1.75 0.64", "119 (InGaZn) 1.83 2.19 4.52 4.16 4.71 4.52 0.21", "120 (In2Ga) 1.81 2.24 4.55 4.29 4.66 4.54 0.54", "121 (InGa2Zn) 1.92 2.17 -3.92 -3.76 -4.00 -3.92 0.39", "122 (InGa2Zn) 1.83 2.43 -3.00 -2.82 -3.15 -3.01 0.86", "123 (InGa2) 1.81 2.09 5.91 5.54 6.11 5.92 0.46", "124 (Ga2Zn) 1.80 2.10 5.57 5.07 5.79 5.59 0.80", "125 (InGa2) 1.83 2.19 5.61 5.30 5.81 5.63 0.56", "126 (InGaZn2) 1.86 2.27 -2.62 -2.50 -2.72 -2.62 0.60", "127 (Ga2Zn) 1.80 2.03 6.09 5.73 6.27 6.11 0.21", "128 (InGa2) 1.81 2.18 5.37 5.07 5.55 5.39 0.61", "129 (GaZn2) 1.81 1.88 4.97 4.55 5.17 4.98 0.38", "130 (InGaZn) 1.83 2.20 4.08 3.74 4.32 4.10 0.12", "131 (InGaZn2) 2.01 2.21 -2.42 -2.21 -2.64 -2.43 0.70", "132 (InGa2) 1.84 2.21 5.37 5.09 5.57 5.38 0.52", "133 (Ga3) 1.86 1.89 5.99 5.54 6.22 6.01 0.24", "134 (InGaZn) 1.81 2.09 5.01 4.71 5.21 5.00 0.21", "135 (InGa2) 1.82 2.14 5.18 4.77 5.41 5.19 0.24", "136 (In3Zn) 1.97 2.26 2.53 2.33 2.61 2.51 0.84", "137 (GaZn2) 1.80 1.94 5.50 5.14 5.66 5.50 0.42", "138 (InGa2Zn) 1.91 2.34 -2.04 -2.03 -2.06 -2.04 0.98", "139 (GaZn2) 1.82 1.97 4.00 3.75 4.13 4.00 0.59", "140 (Ga2Zn) 1.84 1.93 4.76 4.47 4.92 4.77 0.57", "141 (InGa2Zn) 1.89 2.28 -2.98 -2.89 -3.07 -3.01 0.66", "142 (InGa2) 1.84 2.09 5.54 5.09 5.80 5.54 0.19", "143 (Ga2Zn) 1.83 2.00 5.66 5.24 5.85 5.66 0.32", "144 (InGa2) 1.85 2.28 5.14 4.74 5.39 5.16 0.51", "145 (In2Ga) 1.85 2.09 4.44 4.15 4.59 4.44 0.23", "146 (InGa2) 1.81 2.31 -5.05 -4.74 -5.25 -5.07 0.97", "147 (InGaZn2) 1.82 2.32 3.09 2.90 3.22 3.09 0.93", "148 (InGa2) 1.80 2.08 5.00 4.55 5.21 5.01 0.34", "149 (InGa2) 1.84 2.13 5.28 4.91 5.50 5.28 0.13", "150 (Ga2Zn) 1.86 1.98 3.69 3.51 3.80 3.70 0.69", "151 (InGaZn) 1.85 2.05 5.83 5.37 6.02 5.81 0.48", "152 (GaZn2) 1.80 1.94 5.11 4.75 5.27 5.10 0.34", "153 (Ga2Zn) 1.83 1.89 5.20 4.68 5.45 5.23 0.47", "154 (InZn3) 2.01 2.12 -3.15 -2.90 -3.40 -3.14 0.38", "155 (InGa2) 1.82 2.36 -4.74 -4.41 -4.95 -4.76 0.92", "156 (Ga2Zn) 1.86 2.04 -6.14 -5.88 -6.34 -6.16 0.70", "157 (Ga3) 1.87 1.88 5.91 5.46 6.14 5.93 0.13", "158 (InGaZn) 1.84 2.07 5.00 4.61 5.20 5.00 0.34", "159 (Ga2Zn) 1.84 1.96 5.68 5.32 5.87 5.69 0.71", "160 (In2Ga) 1.81 2.17 4.66 4.40 4.76 4.66 0.46", "161 (In2Zn2) 1.91 2.18 3.47 3.28 3.62 3.47 0.49", "162 (In2GaZn) 1.94 2.37 4.63 4.49 4.76 4.62 0.39", "163 (GaZn3) 1.81 2.04 2.70 2.62 2.74 2.71 0.92", "164 (Ga2Zn2) 1.89 2.25 -2.40 -2.29 -2.51 -2.40 0.40", "165 (Ga3) 1.85 1.96 5.67 5.26 5.89 5.69 0.42", "166 (GaZn3) 1.87 2.12 1.78 1.69 1.87 1.79 0.66", "167 (InGaZn) 1.85 2.08 4.12 3.78 4.33 4.12 0.22"], "mean_size_of_C_Q_MHz": {"all": {"r²SCAN": 4.43, "LAK": 4.13, "HSE06": 4.6, "semicore r²SCAN": 4.43}, "the 69 with 3 metals": {"r²SCAN": 5.11, "LAK": 4.76, "HSE06": 5.31, "semicore r²SCAN": 5.12}, "the 27 with 4 metals": {"r²SCAN": 2.67, "LAK": 2.53, "HSE06": 2.78, "semicore r²SCAN": 2.67}}}, "run_times": ["r²SCAN ground state, with core levels and field gradients, in VASP (168 atoms): 820 s on 16 vCPUs (Intel Xeon).", "LAK ground state, with core levels and field gradients, in VASP (168 atoms): 602 s on 16 vCPUs (Intel Xeon).", "HSE06 ground state, with core levels and field gradients, in VASP (168 atoms): 3,682 s on 16 vCPUs (Intel Xeon).", "semicore r²SCAN ground state, with core levels and field gradients, in VASP (168 atoms): 2,998 s on 16 vCPUs (Intel Xeon)."]}